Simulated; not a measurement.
{"formula": "Sr2Ni2Zn", "space_group": "R-3m", "property": "Bader charges", "method": {"name": "r²SCAN+rVV10, with Bader's analysis of the density", "program": "our DFT code", "known_error": "In our tests on over 100 crystals, our DFT code's and VASP's mean charges of an element differed by 0.01 e in the median, and by about 0.3 e at most, in perchlorates, where our DFT code's match a calculation with all the electrons."}, "notes": ["A Bader charge is not an oxidation state: in a salt it's usually smaller, and in an alloy it also counts how the atoms share the space.", "Our own script averages the atoms' charges, and gives any maximum of the density on a bond between two like atoms of a non-metal or metalloid to those atoms.", "Electrons between the atoms, as in an electride, count as an atom's unless the density has a maximum there."], "structure": {"cell": {"a": 4.146, "c": 26.903}, "sites": [["Sr", "6c", 0, 0, 0.4245], ["Ni", "6c", 0, 0, 0.3203], ["Zn", "3a", 0, 0, 0]], "relaxed_in": "r²SCAN+rVV10", "starting_structure": "a calculated one from the Alexandria database"}, "values": {"mean_charges_e": {"Sr": 0.86, "Ni": -0.74, "Zn": -0.22}, "mean_basin_volumes_Å3": {"Sr": 36.8, "Ni": 20.7, "Zn": 18.6}}, "ground_state": {"method": "r²SCAN+rVV10", "program": "our DFT code", "energy_above_hull_meV_per_atom": 7, "magnetic_order": "none"}, "run_times": {"this_property": ["Our DFT code, r²SCAN+rVV10 single point with Bader charges (5 atoms, 722 k-points): 26 s on 4 vCPUs (AMD EPYC)."]}}